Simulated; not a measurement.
{"formula": "NaH2AsO4·H2O", "space_group": "P2_1/m", "property": "spin–orbit splittings at the band edges", "method": {"name": "r²SCAN with spin–orbit coupling", "program": "dft", "known_error": "In our tests on 11 semiconductors with no atom heavier than tellurium, r²SCAN's split-off energies were typically 5% under the measured ones (in Carrier and Wei, arXiv:cond-mat/0403409), while its gaps are usually too narrow, and its spin splittings have had only one test against measurement (Sakano et al., arXiv:1205.3005)."}, "notes": ["The bands, and so the gap, were made self-consistent with spin–orbit coupling, with no atom moved.", "The crystal has an inversion, which with time reversal keeps every level twofold, so no band's spins are split.", "Coordinates of k are in the reciprocal axes of the conventional cell.", "The remaining notes are on the crystal's structure and ground state.", "The gap in r²SCAN+rVV10 is typically 20 to 30% too narrow, by our tests."], "structure": {"cell": {"a": 5.353, "b": 7.06, "c": 5.844, "beta": 92.54}, "sites": [["Na", "2a", 0, 0, 0], ["H", "2e", 0.3256, 0.25, 0.7946], ["H", "2e", 0.4542, 0.25, 0.0387], ["H", "4f", 0.2526, 0.059, 0.415], ["As", "2e", 0.6882, 0.25, 0.4775], ["O", "2e", 0.2905, 0.25, 0.9581], ["O", "2e", 0.3746, 0.25, 0.5013], ["O", "2e", 0.7728, 0.25, 0.2097], ["O", "4f", 0.1926, 0.5682, 0.3542]], "relaxed_in": "r²SCAN+rVV10", "starting_structure": "a measured one, of the deuterated compound, from the Crystallography Open Database"}, "values": {"r²SCAN_gap_without_the_coupling_eV": 4.85, "r²SCAN_gap_with_the_coupling_eV": 4.85, "valence_top_at": "near k = (0.4, 0, 0.35)", "conduction_bottom_at": "Γ", "valence_spin_splitting_meV": 0, "valence_spin_splitting_coefficient_α_eV_Å": 0, "conduction_spin_splitting_meV": 0, "conduction_spin_splitting_coefficient_α_eV_Å": 0}, "ground_state": {"method": "r²SCAN+rVV10", "program": "dft", "energy_above_hull_meV_per_atom": 0, "magnetic_order": "none"}, "notes_on_the_results": {"notes": ["Without the coupling, neither edge is a threefold level that lies clear of the other bands, so no split-off energy is given.", "The remaining notes are on the crystal's structure and ground state.", "Its volume ends 6% smaller than in the measured structure from which it began. The calculation leaves out thermal and zero-point expansion."]}, "run_times": {"this_property": ["r²SCAN single point (22 atoms, 48 k-points): 7 s on 4 vCPUs (AMD EPYC).", "r²SCAN single point (22 atoms, 180 k-points): 7 s on 16 vCPUs (AMD EPYC).", "r²SCAN single point with band energies (22 atoms, 48 k-points, bands at 103 k-points): 7 s on 16 vCPUs (AMD EPYC).", "r²SCAN single point with band energies, 2 runs (22 atoms, 48 k-points): 10 s (bands at 17 k-points) and 11 s (bands at 28 k-points) on 4 vCPUs (AMD EPYC).", "r²SCAN+SOC single point with band energies (22 atoms, 48 k-points, with a search for the band edges over many further k-points): 13 s on 16 vCPUs (AMD EPYC).", "Together these used 9.1 vCPU-minutes."]}}